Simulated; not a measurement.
{"molecule": "BMe2(OEt)", "what": "How ethoxydimethylborane ionises, takes up an electron and breaks into ions, in the gas", "formula": "C4H11BO", "ligands": {"Me": "methyl", "OEt": "ethoxo"}, "about": "Each species is calculated as one molecule in vacuum, in its lowest form found. Molecules are chosen to fill series, and some have never been made.", "series": ["The ions of MMe2(OEt), in the gas", "The ions of B(OEt)X2, in the gas", "The ions of BMe2X, in the gas", "The ions of BMeₙ(OEt), in the gas", "The ions of BMe₃₋ₙ(OEt)ₙ, in the gas", "Ions by the loss of Me from MMe2(OEt), in the gas", "Ions by the loss of X from B(OEt)X2, in the gas", "Ions by the loss of Me from BMe2X, in the gas", "Ions by the loss of OEt from MMe2(OEt), in the gas", "Ions by the loss of OEt from B(OEt)X2, in the gas", "Ions by the loss of X from BMe2X, in the gas", "Ions by the loss of OEt from BMeₙ(OEt), in the gas"], "method": {"program": "PySCF 2.15.1, with density fitting. Our own code converges most of its orbitals, by direct minimisation, moves the atoms, and does some of its sums in a faster order.", "structures": "Relaxed in ωB97X-D3(BJ) and def2-TZVP (def2-SVP on C and H past 12 atoms), with core potentials beyond Kr, and with diffuse s and p functions for an anion. Differences of its forces gave the harmonic vibrations. Hirshfeld's charges and spins rest on spherical, spin-restricted Hartree–Fock atoms in their ground configurations, with fractional fillings.", "search": "A neutral's shapes, conformers and spins were searched with the learned potential OrbMol-v2, and then with DFT. Each ion was relaxed in its likely spins, first in def2-SVP, from the neutral's structure, from forms that the potential proposed and, with up to 8 atoms, from stretched and bent ones. It's the lowest form that any start reached, even if its bonds changed. Other isomers weren't searched for, and may lie lower.", "energies": "Differences of single points on those structures, with all electrons and scalar relativity (X2C), in x2c-TZVPPall with diffuse s, p and d functions (on H, x2c-TZVPall with a diffuse s). Each electronic state is the lowest found in ωB97X-D3(BJ), and the other methods start from it. Open shells are unrestricted, and so is a singlet where that was found to lower it. The main method is ωB97M-V, whose VV10 term is added after convergence, and B2GP-PLYP is a double hybrid. Each species has the spin that is lowest in ωB97M-V, unless all three other functionals put another lower. PBE0, and r²SCAN more so, tend to spread a hole or an extra electron too widely, which makes such ions too stable. An anion counts only if it holds its electron, in ωB97M-V and at its own structure, since the energy of one that doesn't depends on the basis.", "CCSD(T)": "On BHandHLYP's determinant of the same state, in x2c-QZVPPall with diffuse s to f functions (on H, x2c-TZVPPall with diffuse s and p). The empty orbitals are cut to the natural ones with fillings over about 10⁻⁴, and MP2 adds the rest. The valence is correlated, with the outer core of groups 1 to 12 and the filled d shell of groups 13 and 14. It isn't extrapolated to a complete basis.", "shared_terms": "Every method's value includes the same spin–orbit shift, from two-component X2C with Boettger's screening, in a split-valence basis, with 30% exact and 70% non-collinear Slater exchange, whose spin part is scaled where a transition metal's spin would otherwise change. In tests that scaling itself lowered a state by up to 0.14 eV (2% of an ionisation energy), and which states had it isn't recorded. The shift can also miss much of a degenerate level's lowering, which matters most in small radicals of heavy metals. Adiabatic values and thresholds are for 0 K, with the same unscaled zero-point energies. Vertical ones have none. An affinity is positive where the anion lies below the neutral.", "neutrals_whose_search_was_refined_in_PBE0-D3(BJ)_in_dft": ["BMe2(OEt)", "BMe(OEt)", "CH3", "BMe2", "OEt"]}, "checks_against_measurements": ["On 58 measured vertical ionisation energies of main-group molecules (all closed-shell, and mostly halides, hydrides and organics), ωB97M-V is off by a mean of 0.14 eV (1.3%), which passes the limit of 3% that was set beforehand, as do its trends. It had no case like this one, so this counts as unchecked.", "On 34 measured adiabatic ionisation energies of main-group molecules (mostly small hydrides, halides and alkyls, and none of Ga, In, Sn or Zn), ωB97M-V is off by a mean of 0.16 eV (1.6%), which passes the limit of 3% that was set beforehand, as do its trends. It had no case like this one, so this counts as unchecked.", "On 16 measured thresholds of dissociative ionisation (of halomethanes, three hydrides and three carbonyls), ωB97M-V is off by a mean of 0.25 eV (2.1%), which passes the limit of 3% that was set beforehand, as do its trends. It had no case like this one, so this counts as unchecked.", "Vertical affinities and the other thresholds have no check of their own."], "check_of_the_search": "120 of these molecules, of up to 25 atoms, were drawn at random and calculated again from other starts, with twice the search. Of 63 main-group ones, 59 kept their ionisation energies and adiabatic affinity within 0.05 eV (about 0.5% of an ionisation energy), and in 1 a value changed by over 0.2 eV or only one search found the ion. Of 57 with a transition metal, 54 kept their ionisation energies and adiabatic affinity within 0.05 eV (about 0.5% of an ionisation energy), and in none a value changed by over 0.2 eV or only one search found the ion.", "check_in_a_second_code": "Psi4 1.11 repeated ωB97M-V's single points for 56 small molecules drawn at random, from its own first guess and with no search for the electronic state. Of 99 adiabatic ionisation energies and affinities, 88 agree within 0.02 eV (about 0.2% of an ionisation energy, or 1% of an affinity), and 9 differ by over 0.1 eV. In 8 of those Psi4's total energies are the higher, as they would be if it stopped in a higher state. The median difference is 0.3 meV. ", "doubts": ["Some of these results are doubtful; see the notes after them."], "ionisation": {"vertical_ionisation_energy": {"eV": {"ωB97M-V": 10.29, "PBE0-D3(BJ)": 10.03, "r²SCAN-D4": 9.78, "B2GP-PLYP-D3(BJ)": 10.25, "CCSD(T)": 10.47}, "agreement": "They agree on its sign, and span 0.69 eV (7% of ωB97M-V's).", "of_which_eV": {"spin–orbit": 0.0}}, "adiabatic_ionisation_energy": {"eV": {"ωB97M-V": 9.46, "PBE0-D3(BJ)": 9.27, "r²SCAN-D4": 9.1, "B2GP-PLYP-D3(BJ)": 9.43, "CCSD(T)": 9.59}, "agreement": "They agree on its sign, and span 0.49 eV (5% of ωB97M-V's).", "of_which_eV": {"zero-point": -0.09, "spin–orbit": 0.0}}, "the_ion's_relaxation_from_the_neutral's_structure_in_ωB97M-V_eV": -0.74, "the_orbital_that_is_emptied_in_ωB97M-V": {"percent_on": {"C 2p": 49, "O 2p": 27, "B 2p": 9, "H 1s": 8}, "rms_radius_Å": 1.8, "without_that_electron_it_is_a": "doublet"}}, "attachment": {"notes": ["At the neutral's structure, BMe2(OEt)⁻ isn't bound in these calculations, so no vertical affinity is given.", "No form of BMe2(OEt)⁻ was found that holds its electron and lies less than 1 eV above BMe2(OEt), in ωB97X-D3(BJ) and without zero-point energy."]}, "breaking": {"a_threshold_is": "The least energy that an electron has to bring, for two parts at rest in their lowest forms. An ion can appear later than that, since no barrier or rate of breaking is calculated, and attachment happens only at the molecule's resonances, which aren't calculated either. A negative threshold means that the step gives out energy. To break a bond into neutrals or an ion pair, an electron usually has to excite the molecule first, which can take several eV more than the energy given. Only the breaks that are listed were calculated, and another, such as one within a ligand or the loss of H2 or HX, may need less.", "breaks": [{"parts": [{"species": "BMe(OEt)", "name": "ethoxo(methyl)boron", "spins": {"BMe(OEt)": "doublet", "BMe(OEt)⁺": "singlet", "BMe(OEt)⁻": "singlet"}, "in_ωB97M-V_eV": {"adiabatic ionisation energy": 5.42, "adiabatic electron affinity": 0.2}}, {"species": "CH3", "name": "methyl radical", "spins": {"CH3": "doublet", "CH3⁺": "singlet", "CH3⁻": "singlet"}, "in_ωB97M-V_eV": {"adiabatic ionisation energy": 9.74, "adiabatic electron affinity": 0.05}}], "thresholds": [{"bond dissociation energy at 0 K": "BMe2(OEt) → BMe(OEt) + CH3", "eV": {"ωB97M-V": 4.44, "PBE0-D3(BJ)": 4.23, "r²SCAN-D4": 4.02, "B2GP-PLYP-D3(BJ)": 4.26, "CCSD(T)": 4.35}, "agreement": "They agree on its sign, and span 0.42 eV (9% of ωB97M-V's).", "of_which_eV": {"zero-point": -0.25, "spin–orbit": 0.0}}, {"dissociative ionisation": "e⁻ + BMe2(OEt) → BMe(OEt)⁺ + CH3 + 2 e⁻", "eV": {"ωB97M-V": 9.86, "PBE0-D3(BJ)": 9.88, "r²SCAN-D4": 9.72, "B2GP-PLYP-D3(BJ)": 9.76, "CCSD(T)": 9.93}, "agreement": "They agree on its sign, and span 0.21 eV (2% of ωB97M-V's).", "of_which_eV": {"zero-point": -0.23, "spin–orbit": 0.0}, "dissociation_energy_of_BMe2(OEt)⁺_into_these_in_ωB97M-V_eV": 0.4}, {"dissociative ionisation": "e⁻ + BMe2(OEt) → BMe(OEt) + CH3⁺ + 2 e⁻", "eV": {"ωB97M-V": 14.18, "PBE0-D3(BJ)": 14.22, "r²SCAN-D4": 14.18, "B2GP-PLYP-D3(BJ)": 14.04, "CCSD(T)": 14.15}, "agreement": "They agree on its sign, and span 0.18 eV (1% of ωB97M-V's).", "of_which_eV": {"zero-point": -0.21, "spin–orbit": 0.0}, "dissociation_energy_of_BMe2(OEt)⁺_into_these_in_ωB97M-V_eV": 4.72}, {"dissociative attachment": "e⁻ + BMe2(OEt) → BMe(OEt)⁻ + CH3", "eV": {"ωB97M-V": 4.24, "PBE0-D3(BJ)": 4.23, "r²SCAN-D4": 4.05, "B2GP-PLYP-D3(BJ)": 4.21, "CCSD(T)": 4.11}, "agreement": "They agree on its sign, and span 0.19 eV (4% of ωB97M-V's).", "of_which_eV": {"zero-point": -0.31, "spin–orbit": 0.0}}, {"dissociative attachment": "e⁻ + BMe2(OEt) → BMe(OEt) + CH3⁻", "eV": {"ωB97M-V": 4.39, "PBE0-D3(BJ)": 4.31, "r²SCAN-D4": 4.15, "B2GP-PLYP-D3(BJ)": 4.31, "CCSD(T)": 4.29}, "agreement": "They agree on its sign, and span 0.24 eV (5% of ωB97M-V's).", "of_which_eV": {"zero-point": -0.28, "spin–orbit": 0.0}}, {"ion pair": "e⁻ + BMe2(OEt) → BMe(OEt)⁺ + CH3⁻ + e⁻", "eV": {"ωB97M-V": 9.81, "PBE0-D3(BJ)": 9.95, "r²SCAN-D4": 9.85, "B2GP-PLYP-D3(BJ)": 9.81, "CCSD(T)": 9.88}, "agreement": "They agree on its sign, and span 0.14 eV (1% of ωB97M-V's).", "of_which_eV": {"zero-point": -0.26, "spin–orbit": 0.0}}]}, {"parts": [{"species": "BMe2", "name": "dimethylboron", "spins": {"BMe2": "doublet", "BMe2⁺": "singlet", "BMe2⁻": "singlet"}, "in_ωB97M-V_eV": {"adiabatic ionisation energy": 5.87, "adiabatic electron affinity": 0.06}}, {"species": "OEt", "name": "ethoxyl radical", "spins": {"OEt": "doublet", "OEt⁺": "singlet", "OEt⁻": "singlet"}, "in_ωB97M-V_eV": {"adiabatic ionisation energy, to OEt⁺ (rearranged)": 6.28, "adiabatic electron affinity": 1.55}, "notes": ["OEt⁺ has 1 stretched or broken C–H bond (1.89 Å) and 1 new O–H contact at a bonding distance (0.98 Å).", "In the search's def2-SVP, the lowest form with the neutral's bonds is a triplet 3.9 eV higher, which may not be a minimum."]}], "thresholds": [{"bond dissociation energy at 0 K": "BMe2(OEt) → BMe2 + OEt", "eV": {"ωB97M-V": 5.83, "PBE0-D3(BJ)": 5.56, "r²SCAN-D4": 5.45, "B2GP-PLYP-D3(BJ)": 5.8, "CCSD(T)": 5.9}, "agreement": "They agree on its sign, and span 0.45 eV (8% of ωB97M-V's).", "of_which_eV": {"zero-point": -0.29, "spin–orbit": 0.0}}, {"dissociative ionisation": "e⁻ + BMe2(OEt) → BMe2⁺ + OEt + 2 e⁻", "eV": {"ωB97M-V": 11.7, "PBE0-D3(BJ)": 11.64, "r²SCAN-D4": 11.56, "B2GP-PLYP-D3(BJ)": 11.79, "CCSD(T)": 11.97}, "agreement": "They agree on its sign, and span 0.41 eV (4% of ωB97M-V's).", "of_which_eV": {"zero-point": -0.29, "spin–orbit": 0.0}, "dissociation_energy_of_BMe2(OEt)⁺_into_these_in_ωB97M-V_eV": 2.24}, {"dissociative ionisation": "e⁻ + BMe2(OEt) → BMe2 + OEt⁺ (rearranged) + 2 e⁻", "eV": {"ωB97M-V": 12.11, "PBE0-D3(BJ)": 11.97, "r²SCAN-D4": 11.89, "B2GP-PLYP-D3(BJ)": 12.08, "CCSD(T)": 12.21}, "agreement": "They agree on its sign, and span 0.32 eV (3% of ωB97M-V's).", "of_which_eV": {"zero-point": -0.17, "spin–orbit": 0.0}, "dissociation_energy_of_BMe2(OEt)⁺_into_these_in_ωB97M-V_eV": 2.65}, {"dissociative attachment": "e⁻ + BMe2(OEt) → BMe2⁻ + OEt", "eV": {"ωB97M-V": 5.78, "PBE0-D3(BJ)": 5.67, "r²SCAN-D4": 5.6, "B2GP-PLYP-D3(BJ)": 5.84, "CCSD(T)": 5.73}, "agreement": "They agree on its sign, and span 0.24 eV (4% of ωB97M-V's).", "of_which_eV": {"zero-point": -0.34, "spin–orbit": 0.0}}, {"dissociative attachment": "e⁻ + BMe2(OEt) → BMe2 + OEt⁻", "eV": {"ωB97M-V": 4.29, "PBE0-D3(BJ)": 4.1, "r²SCAN-D4": 3.95, "B2GP-PLYP-D3(BJ)": 4.19, "CCSD(T)": 4.24}, "agreement": "They agree on its sign, and span 0.34 eV (8% of ωB97M-V's).", "of_which_eV": {"zero-point": -0.29, "spin–orbit": 0.0}}, {"ion pair": "e⁻ + BMe2(OEt) → BMe2⁺ + OEt⁻ + e⁻", "eV": {"ωB97M-V": 10.15, "PBE0-D3(BJ)": 10.18, "r²SCAN-D4": 10.06, "B2GP-PLYP-D3(BJ)": 10.18, "CCSD(T)": 10.31}, "agreement": "They agree on its sign, and span 0.25 eV (2% of ωB97M-V's).", "of_which_eV": {"zero-point": -0.29, "spin–orbit": 0.0}}]}], "notes": ["In ωB97M-V the lowest dissociative ionisation here is e⁻ + BMe2(OEt) → BMe(OEt)⁺ + CH3 + 2 e⁻, at 9.86 eV. It's the lowest in the other methods too.", "In ωB97M-V the lowest dissociative attachment here is e⁻ + BMe2(OEt) → BMe(OEt)⁻ + CH3, at 4.24 eV. Another is lower in PBE0-D3(BJ), r²SCAN-D4 and B2GP-PLYP-D3(BJ)."]}, "structures": [{"species": "BMe2(OEt)", "spin": "singlet", "in_ωB97X-D3(BJ)": {"parts": [{"part": "B", "count": 1, "Hirshfeld_charge_e": 0.22}, {"part": "Me", "count": 2, "distances_Å": {"B–C": 1.585}, "Hirshfeld_charge_e": -0.07}, {"part": "OEt", "count": 1, "distances_Å": {"B–O": 1.366}, "Hirshfeld_charge_e": -0.07}], "angles_degrees": {"C–B–C": [122], "C–B–O": [117, 121]}, "zero_point_energy_eV": 4.071, "atoms_Å": "B 0.000 0.000 0.000; C 1.165 -1.045 -0.246; H 2.154 -0.596 -0.046; H 1.190 -1.370 -1.301; H 1.071 -1.944 0.380; C -1.162 -0.263 1.032; H -0.746 -0.423 2.042; H -1.896 0.555 1.082; H -1.693 -1.198 0.780; C 0.607 2.904 -2.218; C 0.948 1.543 -1.642; O -0.043 1.183 -0.682; H 0.578 3.665 -1.423; H -0.380 2.882 -2.706; H 1.359 3.206 -2.964; H 0.986 0.782 -2.441; H 1.941 1.563 -1.161"}}, {"species": "BMe2(OEt)⁺", "spin": "doublet", "⟨S²⟩_in_ωB97M-V": 0.75, "starts_relaxed": {"by the learned potential": 26, "by DFT": 3}, "in_ωB97X-D3(BJ)": {"parts": [{"part": "B", "count": 1, "Hirshfeld_charge_e": 0.33, "Hirshfeld_spin": 0.14}, {"part": "Me", "count": 1, "distances_Å": {"B–C": 1.744}, "Hirshfeld_charge_e": 0.27, "Hirshfeld_spin": 0.46}, {"part": "Me", "count": 1, "distances_Å": {"B–C": 1.589}, "Hirshfeld_charge_e": 0.18, "Hirshfeld_spin": 0.22}, {"part": "OEt", "count": 1, "distances_Å": {"B–O": 1.277}, "Hirshfeld_charge_e": 0.22, "Hirshfeld_spin": 0.19}], "angles_degrees": {"C–B–C": [108], "C–B–O": [119, 133]}, "zero_point_energy_eV": 3.982, "atoms_Å": "B 0.000 0.000 0.000; C 0.280 -1.360 -1.055; H 1.269 -1.678 -0.687; H 0.290 -0.856 -2.034; H -0.500 -2.119 -0.949; C -1.282 -0.324 0.881; H -1.145 -1.255 1.449; H -1.374 0.543 1.560; H -2.170 -0.414 0.238; C 1.513 2.440 -1.884; C 1.955 1.472 -0.813; O 0.797 0.996 -0.055; H 0.999 3.306 -1.446; H 0.850 1.959 -2.619; H 2.405 2.804 -2.416; H 2.452 0.575 -1.216; H 2.610 1.936 -0.064"}}], "notes_on_the_results": {"doubts": ["OEt keeps 1 imaginary mode, of up to 64i cm⁻¹, which pushing the atoms that way didn't remove."]}, "run_times": ["ωB97X-D3(BJ) relaxations of a neutral species, with its vibrations, and its single points in four functionals and with spin–orbit coupling, and its ions at that structure, its Hartree–Fock orbitals and its dipole in small fields, in PySCF (17 atoms): 316 s on 8 vCPUs (AMD EPYC).", "CCSD(T) in a quadruple-zeta basis, in PySCF, 3 runs (17 atoms): 329 to 1,316 s each on 16 vCPUs (AMD EPYC).", "search over the ions' shapes, conformers and spins, with the learned potential OrbMol-v2, 5 runs (4 to 17 atoms): 24 to 147 s each on 4 vCPUs (AMD EPYC, Intel Xeon).", "ωB97X-D3(BJ) relaxations of a cation, with its vibrations, and its single points in four functionals and with spin–orbit coupling, in PySCF (17 atoms): 554 s on 8 vCPUs (AMD EPYC).", "ωB97X-D3(BJ) relaxations of an anion, in PySCF (17 atoms): 174 s on 8 vCPUs (AMD EPYC).", "ωB97X-D3(BJ) relaxations of a neutral species, with its vibrations, and its single points in four functionals and with spin–orbit coupling, and its ions at that structure, its Hartree–Fock orbitals and its dipole in small fields, in PySCF, 4 runs (4 to 13 atoms): 35 to 596 s each on 4 vCPUs (AMD EPYC).", "CCSD(T) in a quadruple-zeta basis, in PySCF, 5 runs (13 atoms): 70 to 614 s each on 8 vCPUs (AMD EPYC).", "ωB97X-D3(BJ) relaxations of a cation, with its vibrations, and its single points in four functionals and with spin–orbit coupling, in PySCF, 4 runs (4 to 13 atoms): 17 to 271 s each on 4 vCPUs (AMD EPYC).", "ωB97X-D3(BJ) relaxations of an anion, with its vibrations, and its single points in four functionals and with spin–orbit coupling, in PySCF, 4 runs (4 to 13 atoms): 29 to 355 s each on 4 vCPUs (AMD EPYC).", "CCSD(T) in a quadruple-zeta basis, in PySCF, 9 runs (4 to 9 atoms): 9 to 244 s each on 4 vCPUs (AMD EPYC, Intel Xeon)."]}